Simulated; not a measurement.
{"formula": "CoPSe", "space_group": "P2_1/c", "property": "elastic stiffness", "method": {"name": "r²SCAN, from the stresses under strains of about 1% with the atoms relaxed, at 0 K", "program": "dft", "known_error": "In our tests of r²SCAN on semiconductors and insulators without moments, the bulk modulus was typically 6% from the measured one (167 crystals), and the shear modulus 4%, mostly too high (57). The strained cells have tetrahedra with Blöchl's correction."}, "notes": ["The constants are the independent ones, in Voigt's notation, with x along a and y in the plane of a and b.", "The first three moduli are a polycrystal's, as Hill's means of Reuss's and Voigt's bounds, and they give the sound speeds and the Debye temperature. The hydrostatic bulk modulus is a single crystal's, in the limit of zero pressure. The minimum conductivity is Cahill's estimate of what vibrations alone would carry in the same solid fully disordered, at high temperature, and isn't the crystal's.", "An elastically stable crystal can still have unstable vibrations."], "caution": "The crystal's structure or ground state is in some doubt; see the notes after the results.", "values": {"bulk_modulus_GPa": 139, "shear_modulus_GPa": 109, "young_modulus_GPa": 260, "poisson_ratio": 0.19, "elastically_stable": true, "elastic_constants_GPa": {"C11": 289, "C12": 51.4, "C13": 55.0, "C22": 348, "C23": 48.7, "C33": 310, "C44": 102, "C55": 83.5, "C66": 113, "C15": 12.5, "C25": -5.6, "C35": -14.8, "C46": -22.6}, "density_g_per_cm3": 6.28, "hydrostatic_bulk_modulus_GPa": 139, "bulk_modulus_bounds_GPa": [139, 140], "shear_modulus_bounds_GPa": [106, 113], "universal_anisotropy_index": 0.31, "bulk_over_shear_modulus": 1.27, "young_moduli_along_x_y_z_GPa": [271, 334, 292], "linear_compressibilities_along_x_y_z_per_TPa": [2.61, 2.15, 2.44], "longitudinal_sound_speed_km_per_s": 6.74, "transverse_sound_speed_km_per_s": 4.17, "mean_sound_speed_km_per_s": 4.6, "debye_temperature_K": 557, "minimum_lattice_thermal_conductivity_W_per_m_K": 1.4}, "measured": ["Measured on CoPSe (pyrite type, high-pressure modification, Pa-3): density 6.29 g/cm³ (298 K, X-ray density)."], "structure": {"cell": {"a": 5.786, "b": 5.572, "c": 5.731, "beta": 104.89}, "sites": [["Co", "4e", 0.2349, 0.0142, 0.2462], ["P", "4e", 0.1357, 0.1251, 0.8602], ["Se", "4e", 0.3453, 0.6244, 0.1564]], "relaxed_in": "r²SCAN", "starting_structure": "a calculated one from the Alexandria database"}, "ground_state": {"method": "r²SCAN", "program": "dft", "energy_above_hull_meV_per_atom": 0, "magnetic_order": "none"}, "notes_on_the_results": {"notes": ["The remaining notes are on the crystal's structure and ground state.", "In r²SCAN, a gap as narrow as this crystal's is often half the real one, or less."]}, "run_times": {"this_property": ["r²SCAN relaxation in a fixed cell for the elastic constants, 8 runs (12 atoms, 12×12×12 k-mesh): from 70 s to 2.8 min (both of those: 4 steps) on 16 vCPUs (Intel Xeon), summing to 15 min."]}}